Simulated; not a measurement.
{"formula": "Ba2Mg2GeSi", "space_group": "P4mm", "property": "Bader charges", "method": {"name": "r²SCAN, with Bader's analysis of the density", "program": "our DFT code", "known_error": "In our tests on over 100 crystals, our DFT code's and VASP's mean charges of an element differed by 0.01 e in the median, and by about 0.3 e at most, in perchlorates, where our DFT code's match a calculation with all the electrons."}, "notes": ["A Bader charge is not an oxidation state: in a salt it's usually smaller, and in an alloy it also counts how the atoms share the space.", "Our own script averages the atoms' charges, and gives any maximum of the density on a bond between two like atoms of a non-metal or metalloid to those atoms.", "Electrons between the atoms, as in an electride, count as an atom's unless the density has a maximum there."], "structure": {"cell": {"a": 4.662, "c": 7.882}, "sites": [["Ba", "1a", 0, 0, 0], ["Ba", "1b", 0.5, 0.5, 0.3241], ["Mg", "2c", 0.5, 0, 0.6631], ["Ge", "1a", 0, 0, 0.4568], ["Si", "1b", 0.5, 0.5, 0.8641]], "relaxed_in": "r²SCAN", "starting_structure": "a calculated one from the Open Quantum Materials Database"}, "values": {"mean_charges_e": {"Ba": 1.14, "Mg": 1.48, "Ge": -2.59, "Si": -2.65}, "mean_basin_volumes_Å3": {"Ba": 31.2, "Mg": 7.7, "Ge": 46.7, "Si": 46.9}}, "ground_state": {"method": "r²SCAN", "program": "our DFT code", "energy_above_hull_meV_per_atom": 0, "magnetic_order": "none"}, "run_times": {"this_property": ["Our DFT code, r²SCAN single point with Bader charges (6 atoms, 512 k-points): 16 s on 4 vCPUs (AMD EPYC)."]}}